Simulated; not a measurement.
{"subject": "A step of wet etching: the Ge–O bond of Ge(OH)₂F–OGe(OH)₃, attacked in water by HCl, with 3 further water molecules", "context": "The cluster is a free molecule that stands for one site of GeO₂, with no lattice to hold it. The etchant is met in hydrochloric acid and the SC-2 clean. Clusters and etchants are crossed systematically, so this needn't be a workable etch, and one step's rate isn't a film's etch rate.", "cluster_smiles": "[OH][Ge]([OH])([OH])[O:2][Ge:1]([OH])([OH])[F]", "etchant_smiles": "[ClH:3]", "numbered_atoms": "1 is the centre, 2 leaves it, and 3 or an atom like it attacks. Protons on N, O, S and halogens are free to move, so the names are of the starting forms.", "total_charge": 0, "method": {"search": "A learned potential (OrbMol-v2), with a correction for the solvent that we fitted to DFT, searched at random for the complexes, intermediates and saddles, with protons passing directly or by way of the other molecules. It kept only paths on which the named etchant breaks the named bond, though a water may bind the centre too, and which leave the cluster's other bonds whole. So an attack by another of the molecules, on another bond or on a capping group may be faster. Most of that search ran on a quicker network that we taught to copy the potential, which then refined the lowest. All structures are closed shells, so no path by way of radicals, or of the solid's own electrons and holes, was searched.", "structures_and_vibrations": "B3LYP-D4 in PySCF, in a C-PCM continuum of water with SMD's radii (but at least 2 Å for metals), then converged the lowest candidates, followed each saddle downhill to both its ends by relaxations in short steps, and gave the vibrations, by differences of its forces. Its basis is def2-SVP on H to F, and def2-TZVP on heavier atoms without the main groups' f functions, with diffuse functions on N, chalcogens and halogens. Every structure, vibration and energy here is from DFT or beyond. ", "energies": "Final energies are single points by PySCF, in the def2-TZVPD basis with density fitting, in SMD's continuum of water at 25 °C, with SMD18's radii for Br and I and at least 2 Å for each metal. Elements past Kr have def2's scalar-relativistic core potentials, and there is no other relativity, no spin–orbit coupling and no counterpoise correction. The second continuum is C-PCM, with 1.2 times the van der Waals radii (1.32 Å for H, and at least 2.4 Å for metals) and no surface tensions. The values in a vacuum are on the same structures. There most ions with two or more negative charges don't bind their last electrons, which only the basis holds in. CCSD(T) is a composite estimate of its basis limit in a vacuum, with ωB97M-V's solvation energy added: Hartree–Fock in quadruple zeta, MP2's correlation extrapolated from triple and quadruple zeta (both by PySCF), and Psi4's DLPNO-CCSD(T) less its local MP2 in triple zeta, with its normal cut-offs, but for a tight one on pairs and looser ones on triples. The bases are jun-cc-pV(n+d)Z for H, B to F and Al to Cl, cc-pwCVnZ for the d block, and aug-cc-pwCVnZ less its highest diffuse shell for the heavier p block, with core potentials from Cu on. The d block's outer cores and the heavier p block's d shells are correlated, and other cores are frozen. On 14 small reactions of ours, the local approximation was 0.014 eV (0.6% of their mean size) from canonical CCSD(T) on average, and at most 0.04 eV (3%), and bound every complex a little too weakly.", "charges_and_bond_orders": "Charges, Wiberg's bond orders (both in intrinsic atomic orbitals) and frontier levels are ωB97M-V's in SMD. Atoms are numbered by their lines in that point's own structure, and angles are in degrees.", "free_energies": "A free energy adds to each method's energy the zero-point and thermal terms of a rigid rotor and harmonic oscillator, with Grimme's free-rotor entropy for soft modes, at 1 mol/L. Each state is the lowest arrangement that was found for it, with no symmetry number or entropy of conformers, so values are for one bond. Changes of conformer and of hydrogen bonds, the moves of protons away from an intermediate's centre or within the reactants' and products' complexes, and a metal's uptake of water are all taken to be fast.", "barriers_and_rates": "The barrier is the largest rise in free energy along the path, from the separate reactants, their complex, or any intermediate that is reached before that rise's top. B3LYP-D4, with estimated thermal terms, judges which minima off the path are so reached. But where such a minimum seemed deep enough to raise the barrier, and its way in lay within about 30 kJ/mol of that top, ωB97M-V at 25 °C settles it for all methods. Every method's barrier is along the path that is lowest by ωB97M-V, which needn't be its own lowest. Rates are Eyring's, with no tunnelling or recrossing. The continuum is that of pure water at 25 °C at every temperature, which is a rough stand-in for a hot or concentrated bath, and its own entropy is counted in the energy. Bringing molecules together costs a gas's entropy here, so a barrier from the separate reactants probably grows too fast with temperature, by roughly 15 kJ/mol in 100 K, and these rates give no reliable activation energy."}, "known_errors": "These calculations missed their check against measurements, in every method. On 31 measured rates of molecules in water, ωB97M-V's barriers are 13 kJ/mol (17%) off on average, which is over a hundredfold in rate. It orders 49 of 53 clearly different pairs of molecules' rates rightly, but its differences are about as far off as the measured ones are large. Against 19 etch rates of Si, Ge and their compounds, each taken as one site's barrier, it's 27 kJ/mol (30%) off, and orders only 16 of 21 clear pairs rightly, so it doesn't predict selectivities. Its 22 activation energies are 30 kJ/mol (51%) too low on average. No molecule tested an oxidation, fluoride's attack on Si, or any bond of Si or Ge but Si–O, and nothing tested HfO₂, ZrO₂, a low-k film or any III–V compound but AlN. In our own tests, three new searches in place of the one, with an earlier and less thorough way of following them up, moved 102 barriers by 4 kJ/mol (6%) on average, 13 of them by over 10, and by at most 26. Converging and vibrating the structures again in a triple-zeta basis on every atom moved 21 smaller cases' barriers by 1.2 kJ/mol (1.4%) on average, and by at most 4. The forces leave out the grid's response. Adding it, on a finer grid, moved 34 structures' free energies by 0.3 kJ/mol on average (0.4% of a typical barrier), and by at most 3.", "separate_reactants": {"about": "The zero of every level is the cluster alone at 1 mol/L, and the etchant together with its waters at 1 mol/L, each in the continuum. That leaves out the coming together of Cl⁻ and H₃O⁺ from a dilute bath, whose free energy is +22 kJ/mol by ωB97M-V at 1 mol/L, from three waters round each.", "cluster": {"centre": "Ge6", "centre's_charge": 1.86, "centre's_neighbours": [{"atoms": "Ge6–O5", "group": "O(Ge), which leaves", "length_ang": 1.763, "bond_order": 0.77, "charge": -0.94, "hydrogen_bonds_accepted": 0}, {"atoms": "Ge6–O7", "group": "OH", "length_ang": 1.755, "bond_order": 0.82, "charge": -0.85, "hydrogen_bonds_accepted": 0, "angle_from_the_leaving_atom": 114}, {"atoms": "Ge6–O8", "group": "OH", "length_ang": 1.757, "bond_order": 0.82, "charge": -0.86, "hydrogen_bonds_accepted": 0, "angle_from_the_leaving_atom": 113}, {"atoms": "Ge6–F9", "group": "F", "length_ang": 1.762, "bond_order": 0.62, "charge": -0.57, "hydrogen_bonds_accepted": 0, "angle_from_the_leaving_atom": 105}], "highest_filled_eV": -11.719, "lowest_empty_eV": 0.201}, "etchant_with_its_waters": {"molecules": "Cl⁻ + H₃O⁺ + 2 H₂O", "highest_filled_eV": -9.665}}, "mechanism": "associative: the centre takes a new group, and the bond breaks afterwards", "lowest_path_found": [{"point": "the reactants' complex", "molecules": "Ge₂H₅O₆F + Cl⁻ + H₃O⁺ + 2 H₂O", "free_energy_at_25_C_kJ_per_mol": {"ωB97M-V": 10.2, "PBE0-D3(BJ)": 3.4, "r²SCAN-D4": 4.2, "LC-ωPBE-D3(BJ)": 10.8, "ωB97M-V in C-PCM": 18.0}, "energy_without_thermal_terms_by_ωB97M-V_kJ_per_mol": -61.6, "centre": "Ge6", "centre's_charge": 1.86, "centre's_neighbours": [{"atoms": "Ge6–O5", "group": "O(Ge), which leaves", "length_ang": 1.754, "bond_order": 0.78, "charge": -0.92, "hydrogen_bonds_accepted": 0}, {"atoms": "Ge6–O7", "group": "OH", "length_ang": 1.77, "bond_order": 0.77, "charge": -0.83, "hydrogen_bonds_accepted": 1, "angle_from_the_leaving_atom": 114}, {"atoms": "Ge6–O8", "group": "OH", "length_ang": 1.753, "bond_order": 0.81, "charge": -0.84, "hydrogen_bonds_accepted": 1, "angle_from_the_leaving_atom": 115}, {"atoms": "Ge6–F9", "group": "F", "length_ang": 1.755, "bond_order": 0.64, "charge": -0.56, "hydrogen_bonds_accepted": 0, "angle_from_the_leaving_atom": 104}]}, {"point": "saddle 1", "what": "Between the two ends of its descents, Ge6–Cl10 forms.", "unstable_mode_per_cm": "85i", "that_mode_mostly_changes": ["Ge6–Cl10"], "free_energy_at_25_C_kJ_per_mol": {"ωB97M-V": 12.6, "PBE0-D3(BJ)": 9.7, "r²SCAN-D4": 9.0, "LC-ωPBE-D3(BJ)": 15.3, "ωB97M-V in C-PCM": 17.5}, "energy_without_thermal_terms_by_ωB97M-V_kJ_per_mol": -57.2, "centre": "Ge6", "centre's_charge": 1.83, "centre's_neighbours": [{"atoms": "Ge6–O5", "group": "O(Ge), which leaves", "length_ang": 1.751, "bond_order": 0.79, "charge": -0.93, "hydrogen_bonds_accepted": 0}, {"atoms": "Ge6–O7", "group": "OH", "length_ang": 1.776, "bond_order": 0.75, "charge": -0.82, "hydrogen_bonds_accepted": 1, "angle_from_the_leaving_atom": 117}, {"atoms": "Ge6–O8", "group": "OH", "length_ang": 1.757, "bond_order": 0.82, "charge": -0.84, "hydrogen_bonds_accepted": 0, "angle_from_the_leaving_atom": 112}, {"atoms": "Ge6–F9", "group": "F", "length_ang": 1.761, "bond_order": 0.62, "charge": -0.56, "hydrogen_bonds_accepted": 1, "angle_from_the_leaving_atom": 105}, {"atoms": "Ge6–Cl10", "group": "Cl", "length_ang": 3.36, "bond_order": 0.07, "charge": -0.76, "hydrogen_bonds_accepted": 2, "angle_from_the_leaving_atom": 82}]}, {"point": "intermediate 1", "what": "an adduct", "molecules": "Ge₂H₅O₆ClF⁻ + H₃O⁺ + 2 H₂O", "free_energy_at_25_C_kJ_per_mol": {"ωB97M-V": 1.1, "PBE0-D3(BJ)": 0.7, "r²SCAN-D4": -3.6, "LC-ωPBE-D3(BJ)": 4.9, "ωB97M-V in C-PCM": 3.4}, "energy_without_thermal_terms_by_ωB97M-V_kJ_per_mol": -73.7, "centre": "Ge6", "centre's_charge": 1.67, "centre's_neighbours": [{"atoms": "Ge6–O5", "group": "O(Ge), which leaves", "length_ang": 1.786, "bond_order": 0.71, "charge": -0.93, "hydrogen_bonds_accepted": 0}, {"atoms": "Ge6–O7", "group": "OH", "length_ang": 1.814, "bond_order": 0.69, "charge": -0.81, "hydrogen_bonds_accepted": 1, "angle_from_the_leaving_atom": 122}, {"atoms": "Ge6–O8", "group": "OH", "length_ang": 1.783, "bond_order": 0.78, "charge": -0.86, "hydrogen_bonds_accepted": 0, "angle_from_the_leaving_atom": 117}, {"atoms": "Ge6–F9", "group": "F", "length_ang": 1.846, "bond_order": 0.48, "charge": -0.61, "hydrogen_bonds_accepted": 1, "angle_from_the_leaving_atom": 91}, {"atoms": "Ge6–Cl10", "group": "Cl", "length_ang": 2.412, "bond_order": 0.53, "charge": -0.54, "hydrogen_bonds_accepted": 1, "angle_from_the_leaving_atom": 91}]}, {"point": "saddle 2", "what": "Between the two ends of its descents, H19 moves from O12 to O5.", "unstable_mode_per_cm": "436i", "that_mode_mostly_changes": ["O5–H19", "O12–H19"], "free_energy_at_25_C_kJ_per_mol": {"ωB97M-V": 9.9, "PBE0-D3(BJ)": 12.4, "r²SCAN-D4": 4.3, "LC-ωPBE-D3(BJ)": 12.5, "ωB97M-V in C-PCM": 8.5}, "energy_without_thermal_terms_by_ωB97M-V_kJ_per_mol": -57.0, "centre": "Ge6", "centre's_charge": 1.62, "centre's_neighbours": [{"atoms": "Ge6–O5", "group": "O(Ge), which leaves", "length_ang": 1.929, "bond_order": 0.48, "charge": -0.86, "hydrogen_bonds_accepted": 1}, {"atoms": "Ge6–O7", "group": "OH", "length_ang": 1.8, "bond_order": 0.72, "charge": -0.85, "hydrogen_bonds_accepted": 0, "angle_from_the_leaving_atom": 86}, {"atoms": "Ge6–O8", "group": "OH", "length_ang": 1.801, "bond_order": 0.72, "charge": -0.84, "hydrogen_bonds_accepted": 1, "angle_from_the_leaving_atom": 88}, {"atoms": "Ge6–F9", "group": "F", "length_ang": 1.847, "bond_order": 0.51, "charge": -0.63, "hydrogen_bonds_accepted": 0, "angle_from_the_leaving_atom": 176}, {"atoms": "Ge6–Cl10", "group": "Cl", "length_ang": 2.197, "bond_order": 0.8, "charge": -0.38, "hydrogen_bonds_accepted": 0, "angle_from_the_leaving_atom": 91}], "other_changing_bonds": [{"atoms": "O5–H19", "length_ang": 1.248, "bond_order": 0.38}, {"atoms": "O12–H19", "length_ang": 1.171, "bond_order": 0.45}]}, {"point": "intermediate 2", "what": "an adduct", "molecules": "Ge₂H₆O₆ClF + 3 H₂O", "free_energy_at_25_C_kJ_per_mol": {"ωB97M-V": 6.0, "PBE0-D3(BJ)": 11.9, "r²SCAN-D4": 6.4, "LC-ωPBE-D3(BJ)": 10.9, "ωB97M-V in C-PCM": 0.9}, "energy_without_thermal_terms_by_ωB97M-V_kJ_per_mol": -64.9, "centre": "Ge6", "centre's_charge": 1.63, "centre's_neighbours": [{"atoms": "Ge6–O5", "group": "OH(Ge), which leaves", "length_ang": 1.987, "bond_order": 0.41, "charge": -0.8, "hydrogen_bonds_accepted": 0}, {"atoms": "Ge6–O7", "group": "OH", "length_ang": 1.792, "bond_order": 0.73, "charge": -0.84, "hydrogen_bonds_accepted": 0, "angle_from_the_leaving_atom": 83}, {"atoms": "Ge6–O8", "group": "OH", "length_ang": 1.793, "bond_order": 0.73, "charge": -0.83, "hydrogen_bonds_accepted": 1, "angle_from_the_leaving_atom": 87}, {"atoms": "Ge6–F9", "group": "F", "length_ang": 1.831, "bond_order": 0.53, "charge": -0.62, "hydrogen_bonds_accepted": 0, "angle_from_the_leaving_atom": 176}, {"atoms": "Ge6–Cl10", "group": "Cl", "length_ang": 2.185, "bond_order": 0.82, "charge": -0.36, "hydrogen_bonds_accepted": 0, "angle_from_the_leaving_atom": 90}]}, {"point": "saddle 3", "what": "Between the two ends of its descents, Ge6–O5 breaks.", "unstable_mode_per_cm": "53i", "that_mode_mostly_changes": ["O5–Ge6"], "free_energy_at_25_C_kJ_per_mol": {"ωB97M-V": 25.6, "PBE0-D3(BJ)": 28.8, "r²SCAN-D4": 27.6, "LC-ωPBE-D3(BJ)": 32.9, "ωB97M-V in C-PCM": 23.4}, "energy_without_thermal_terms_by_ωB97M-V_kJ_per_mol": -46.1, "centre": "Ge6", "centre's_charge": 1.66, "centre's_neighbours": [{"atoms": "Ge6–O5", "group": "OH(Ge), which leaves", "length_ang": 2.762, "bond_order": 0.09, "charge": -0.85, "hydrogen_bonds_accepted": 0}, {"atoms": "Ge6–O7", "group": "OH", "length_ang": 1.75, "bond_order": 0.83, "charge": -0.83, "hydrogen_bonds_accepted": 1, "angle_from_the_leaving_atom": 80}, {"atoms": "Ge6–O8", "group": "OH", "length_ang": 1.772, "bond_order": 0.77, "charge": -0.82, "hydrogen_bonds_accepted": 1, "angle_from_the_leaving_atom": 75}, {"atoms": "Ge6–F9", "group": "F", "length_ang": 1.772, "bond_order": 0.6, "charge": -0.58, "hydrogen_bonds_accepted": 0, "angle_from_the_leaving_atom": 177}, {"atoms": "Ge6–Cl10", "group": "Cl", "length_ang": 2.148, "bond_order": 0.89, "charge": -0.31, "hydrogen_bonds_accepted": 0, "angle_from_the_leaving_atom": 80}]}, {"point": "the products' complex", "molecules": "GeH₄O₃ClF + GeH₄O₄ + 2 H₂O", "free_energy_at_25_C_kJ_per_mol": {"ωB97M-V": 1.4, "PBE0-D3(BJ)": 6.1, "r²SCAN-D4": 1.2, "LC-ωPBE-D3(BJ)": 5.4, "ωB97M-V in C-PCM": 8.9}, "energy_without_thermal_terms_by_ωB97M-V_kJ_per_mol": -69.9, "centre": "Ge6", "centre's_charge": 1.63, "centre's_neighbours": [{"atoms": "Ge6–O5", "group": "OH(Ge), which leaves", "length_ang": 3.888, "bond_order": 0, "charge": -0.89, "hydrogen_bonds_accepted": 0}, {"atoms": "Ge6–O7", "group": "OH", "length_ang": 1.796, "bond_order": 0.73, "charge": -0.83, "hydrogen_bonds_accepted": 1}, {"atoms": "Ge6–O8", "group": "OH₂", "length_ang": 1.97, "bond_order": 0.43, "charge": -0.7, "hydrogen_bonds_accepted": 0}, {"atoms": "Ge6–F9", "group": "F", "length_ang": 1.84, "bond_order": 0.51, "charge": -0.63, "hydrogen_bonds_accepted": 0}, {"atoms": "Ge6–Cl10", "group": "Cl", "length_ang": 2.187, "bond_order": 0.83, "charge": -0.36, "hydrogen_bonds_accepted": 0}, {"atoms": "Ge6–O11", "group": "OH", "length_ang": 1.797, "bond_order": 0.72, "charge": -0.83, "hydrogen_bonds_accepted": 1}]}], "barrier": {"at_25_C_kJ_per_mol": {"ωB97M-V": 25.6, "PBE0-D3(BJ)": 28.8, "r²SCAN-D4": 31.2, "LC-ωPBE-D3(BJ)": 32.9, "ωB97M-V in C-PCM": 23.4}, "range_over_the_methods_kJ_per_mol": 9.5, "that_range_as_percent_of_ωB97M-V's_barrier": 37, "by_ωB97M-V_it_runs": "from the separate reactants to saddle 3", "its_parts_by_ωB97M-V_kJ_per_mol": {"energy_in_a_vacuum": -140.9, "the_continuum": 94.8, "zero_point_energy": 13.9, "thermal_enthalpy": -1.2, "minus_T_times_entropy": 59.0}, "the_same_rise_by_the_structures'_B3LYP-D4_kJ_per_mol": 13.7}, "rates": [{"celsius": 25, "barrier_by_ωB97M-V_kJ_per_mol": 25.6, "log10_of_the_rate_per_second_with_1_mol_per_L_of_etchant_with_its_parts_together": {"ωB97M-V": 8.3, "PBE0-D3(BJ)": 7.7, "r²SCAN-D4": 7.3, "LC-ωPBE-D3(BJ)": 7.0, "ωB97M-V in C-PCM": 8.7}}, {"celsius": 80, "barrier_by_ωB97M-V_kJ_per_mol": 36.6, "log10_of_the_rate_per_second_with_1_mol_per_L_of_etchant_with_its_parts_together": {"ωB97M-V": 7.5, "PBE0-D3(BJ)": 7.0, "r²SCAN-D4": 7.2, "LC-ωPBE-D3(BJ)": 6.4, "ωB97M-V in C-PCM": 7.8}}], "other_minima": [{"point": "intermediate 3", "what": "an adduct", "molecules": "Ge₂H₆O₆ClF + 3 H₂O", "free_energy_at_25_C_kJ_per_mol": {"ωB97M-V": 1.8, "PBE0-D3(BJ)": 5.8, "r²SCAN-D4": 3.3, "LC-ωPBE-D3(BJ)": 5.7, "ωB97M-V in C-PCM": 3.3}, "energy_without_thermal_terms_by_ωB97M-V_kJ_per_mol": -70.0, "centre": "Ge6", "centre's_charge": 1.63, "centre's_neighbours": [{"atoms": "Ge6–O5", "group": "O(Ge), which leaves", "length_ang": 1.774, "bond_order": 0.74, "charge": -0.93, "hydrogen_bonds_accepted": 0}, {"atoms": "Ge6–O7", "group": "OH", "length_ang": 1.795, "bond_order": 0.73, "charge": -0.83, "hydrogen_bonds_accepted": 1, "angle_from_the_leaving_atom": 118}, {"atoms": "Ge6–O8", "group": "OH₂", "length_ang": 2.017, "bond_order": 0.4, "charge": -0.7, "hydrogen_bonds_accepted": 0, "angle_from_the_leaving_atom": 93}, {"atoms": "Ge6–F9", "group": "F", "length_ang": 1.831, "bond_order": 0.52, "charge": -0.63, "hydrogen_bonds_accepted": 0, "angle_from_the_leaving_atom": 92}, {"atoms": "Ge6–Cl10", "group": "Cl", "length_ang": 2.191, "bond_order": 0.82, "charge": -0.36, "hydrogen_bonds_accepted": 0, "angle_from_the_leaving_atom": 119}]}], "net_reaction": {"about": "That bond's reaction with the neutral reagent, between separate molecules in the continuum with no explicit water, each at 1 mol/L but for water, which is pure. Against eight measured equilibria, ωB97M-V's net reactions are 28 kJ/mol (109%) too favourable for the four in which HF replaces a borate's OH, and 6 (47%) off on average for the rest.", "smiles": "Cl + [OH][Ge]([OH])([OH])[O][Ge]([OH])([OH])[F] >> [OH][Ge]([OH])([F])[Cl] + [OH][Ge]([OH])([OH])[OH]", "free_energy_at_25_C_kJ_per_mol": {"ωB97M-V": -29.1, "PBE0-D3(BJ)": -33.9, "r²SCAN-D4": -30.9, "LC-ωPBE-D3(BJ)": -27.5, "CCSD(T)": -26.7, "ωB97M-V in C-PCM": -21.1}, "energy_without_thermal_terms_by_ωB97M-V_kJ_per_mol": -23.9}, "other_saddles_or_held_points": {"about": "These are the structures' own B3LYP-D4 energies, with no thermal terms, above the reactants' complex. None is on the paths above.", "list": [{"between": ["intermediate 3", "intermediate 1"], "is_a_saddle": true, "energy_kJ_per_mol": 19.8, "changing_bonds_ang": ["O–H 1.17", "O–H 1.25"]}, {"between": ["the products' complex", "an adduct"], "is_a_saddle": true, "energy_kJ_per_mol": 33.2, "changing_bonds_ang": ["O–Ge 2.48"]}, {"between": ["an adduct", "an adduct"], "is_a_saddle": true, "energy_kJ_per_mol": 36.7, "changing_bonds_ang": ["O–H 1.21", "O–H 1.21"]}, {"between": ["intermediate 3", "an adduct"], "is_a_saddle": true, "energy_kJ_per_mol": 38.7, "changing_bonds_ang": ["Ge–O 2.81"]}, {"between": ["intermediate 1", "an adduct"], "is_a_saddle": true, "energy_kJ_per_mol": 42.9, "changing_bonds_ang": ["Ge–O 2.48", "O–H 1.44", "O–H 1.06"]}, {"between": ["an adduct", "an adduct"], "is_a_saddle": true, "energy_kJ_per_mol": 45.3, "changing_bonds_ang": ["O–H 1.21", "O–H 1.21"]}, {"between": ["intermediate 1", "an adduct"], "is_a_saddle": true, "energy_kJ_per_mol": 46.4, "changing_bonds_ang": ["Ge–O 2.63"]}]}, "starts_in_the_search": 10914, "series": ["Ge–OGe(OH)₃, with OH or F on the centre, in which what changes is the number of F groups on the centre", "M(OH)₂F–OM(OH)₃, in which what changes is the element M", "Ge(OH)₂F–OGe(OH)₃ with each etchant"], "structures_ang": {"the separate cluster": ["O -2.410 1.305 -0.679", "Ge -1.306 -0.068 -0.592", "O -0.067 -0.122 -1.870", "O -2.425 -1.432 -0.581", "O -0.328 -0.014 0.893", "Ge 1.420 -0.053 1.120", "O 2.001 1.114 2.296", "O 2.321 0.179 -0.370", "F 1.769 -1.657 1.758", "H -1.946 2.159 -0.701", "H -0.418 -0.167 -2.775", "H -1.972 -2.291 -0.551", "H 1.644 0.965 3.189", "H 1.718 0.082 -1.139"], "the reactants' complex": ["O -1.626 1.221 -0.465", "Ge -0.726 1.850 0.942", "O -0.930 3.584 1.195", "O -1.243 0.958 2.370", "O 1.024 1.703 0.655", "Ge 2.028 0.466 -0.077", "O 2.063 -1.064 0.813", "O 1.629 0.084 -1.740", "F 3.642 1.151 -0.003", "Cl -0.254 2.046 -3.047", "O -1.720 -1.390 -0.458", "O -0.475 -1.642 1.792", "O -0.003 -2.083 -2.193", "H -1.236 1.528 -1.335", "H -1.861 3.842 1.294", "H -1.024 -0.002 2.289", "H 2.691 -1.056 1.557", "H 1.060 0.782 -2.188", "H 0.427 -2.924 -1.972", "H -1.285 -1.586 0.442", "H -1.746 -0.377 -0.516", "H 0.473 -1.557 1.534", "H -0.549 -2.433 2.350", "H -1.044 -1.713 -1.179", "H 0.686 -1.388 -2.061"], "saddle 1": ["O 0.379 -0.048 -2.190", "Ge 1.411 -0.891 -1.020", "O 0.627 -2.348 -0.418", "O 2.892 -1.326 -1.881", "O 1.841 0.208 0.318", "Ge 1.001 1.399 1.289", "O -0.631 1.860 0.764", "O 2.054 2.717 1.779", "F 0.664 0.583 2.813", "Cl 0.746 2.964 -1.674", "O -0.795 -1.788 1.885", "O -2.230 -0.740 -1.855", "O -2.328 -0.127 0.585", "H 0.486 0.941 -2.126", "H 0.117 -2.184 0.412", "H 3.463 -1.925 -1.371", "H -0.522 2.335 -0.103", "H 2.280 3.302 1.034", "H -0.280 -1.223 2.491", "H -1.825 -0.840 1.100", "H -1.157 -2.508 2.426", "H -1.306 -0.465 -2.088", "H -2.818 -0.189 -2.396", "H -2.331 -0.398 -0.427", "H -1.739 0.692 0.652"], "intermediate 1": ["O 0.476 -0.105 -2.243", "Ge 1.472 -0.848 -0.962", "O 0.688 -2.330 -0.417", "O 3.019 -1.239 -1.729", "O 1.715 0.268 0.384", "Ge 0.812 1.690 0.977", "O -0.956 1.904 0.634", "O 1.725 2.861 1.964", "F 0.336 0.782 2.512", "Cl 1.282 2.912 -1.049", "O -0.706 -1.633 1.858", "O -2.165 -0.781 -2.016", "O -2.385 -0.249 0.451", "H 0.603 0.863 -2.280", "H 0.182 -2.173 0.418", "H 3.601 -1.762 -1.152", "H -1.085 2.445 -0.163", "H 2.120 3.551 1.407", "H -0.257 -0.858 2.267", "H -1.831 -0.900 0.998", "H -0.970 -2.222 2.582", "H -2.256 -1.722 -2.233", "H -1.217 -0.558 -2.189", "H -2.323 -0.527 -0.551", "H -1.879 0.631 0.528"], "saddle 2": ["O 1.237 -0.355 -1.943", "Ge -0.427 -0.841 -1.513", "O -1.535 0.293 -2.281", "O -0.898 -2.415 -2.169", "O -0.659 -0.754 0.262", "Ge 0.622 -1.452 1.525", "O 1.271 -2.392 0.133", "O 1.096 0.243 1.907", "F 1.927 -2.122 2.647", "Cl -0.983 -2.316 2.751", "O -1.128 2.616 -0.794", "O -2.123 1.028 0.986", "O 1.423 1.975 -0.263", "H 1.864 -0.950 -1.493", "H -1.461 1.192 -1.882", "H -0.345 -3.128 -1.810", "H 2.064 -2.897 0.373", "H 1.803 0.254 2.573", "H -1.424 0.144 0.669", "H -1.827 1.785 0.380", "H -0.152 2.516 -0.606", "H -1.902 1.288 1.897", "H 1.326 1.432 0.553", "H -1.303 3.558 -0.939", "H 1.535 1.299 -0.962"], "intermediate 2": ["O 1.236 -0.358 -1.938", "Ge -0.436 -0.820 -1.544", "O -1.546 0.332 -2.260", "O -0.932 -2.396 -2.158", "O -0.642 -0.757 0.261", "Ge 0.673 -1.479 1.565", "O 1.277 -2.365 0.129", "O 1.099 0.225 1.929", "F 1.975 -2.153 2.662", "Cl -0.954 -2.344 2.740", "O -1.125 2.631 -0.855", "O -2.209 1.062 1.052", "O 1.427 1.976 -0.240", "H 1.846 -0.957 -1.469", "H -1.448 1.231 -1.851", "H -0.355 -3.108 -1.833", "H 2.049 -2.915 0.338", "H 1.803 0.262 2.598", "H -1.292 -0.021 0.615", "H -1.923 1.796 0.452", "H -0.160 2.523 -0.632", "H -1.980 1.351 1.949", "H 1.319 1.431 0.571", "H -1.252 3.549 -1.139", "H 1.550 1.304 -0.940"], "saddle 3": ["O 0.800 -0.992 -1.839", "Ge -0.949 -0.906 -1.499", "O -1.648 0.544 -2.209", "O -1.840 -2.211 -2.307", "O -1.148 -1.025 0.271", "Ge 1.015 -1.366 1.954", "O 1.013 0.380 1.832", "O 1.422 -2.288 0.496", "F 2.454 -1.622 2.957", "Cl -0.536 -2.237 3.157", "O -0.514 2.662 -0.930", "O -1.374 1.470 1.346", "O 1.868 1.400 -0.704", "H 1.222 -1.517 -1.119", "H -1.272 1.373 -1.813", "H -1.534 -3.094 -2.040", "H 0.112 0.803 1.741", "H 2.195 -2.864 0.634", "H -1.490 -0.181 0.649", "H -1.182 2.083 0.594", "H -0.490 3.577 -1.248", "H -1.897 1.962 1.996", "H 1.734 1.084 0.213", "H 0.427 2.343 -0.886", "H 1.610 0.623 -1.243"], "the products' complex": ["O 1.112 -0.361 3.756", "Ge 0.646 -0.239 2.051", "O 2.133 -0.269 1.090", "O -0.149 1.352 1.925", "O -0.482 -1.547 1.664", "Ge 0.058 -0.961 -2.141", "O 1.687 -0.398 -1.636", "O -0.625 0.749 -1.441", "F 0.722 -2.581 -2.708", "Cl -0.638 -0.443 -4.149", "O -1.096 -1.756 -1.017", "O -2.464 0.874 0.477", "O 0.855 2.579 -0.351", "H 1.733 -1.088 3.926", "H 1.957 -0.295 0.117", "H -1.044 1.257 1.519", "H 2.365 -1.020 -1.948", "H -1.365 0.712 -0.770", "H 0.039 1.440 -1.101", "H 1.812 2.439 -0.433", "H -1.111 -2.714 -1.180", "H -2.913 0.052 0.735", "H -3.167 1.531 0.353", "H 0.629 2.281 0.562", "H -0.696 -1.596 0.700"], "intermediate 3": ["O 1.736 -1.642 0.897", "Ge 1.431 -0.104 1.714", "O 2.504 1.207 1.212", "O 1.834 -0.266 3.432", "O -0.285 0.326 1.570", "Ge -1.281 1.294 0.467", "O -2.686 0.502 -0.322", "O -0.275 0.676 -1.168", "F -2.329 1.903 1.839", "Cl -0.654 3.330 -0.045", "O -0.002 -1.932 -1.185", "O -2.543 -2.274 -0.436", "O 2.174 1.682 -1.485", "H 1.114 -1.798 0.141", "H 2.434 1.404 0.249", "H 1.400 -1.027 3.849", "H -3.491 0.699 0.187", "H 0.631 1.075 -1.309", "H -0.161 -0.326 -1.233", "H 0.244 -2.375 -2.011", "H -0.932 -2.217 -0.965", "H -3.159 -2.604 -1.108", "H -2.683 -1.298 -0.413", "H 2.234 2.599 -1.800", "H 2.747 1.166 -2.076"]}, "run_times": ["search by a learned potential (OrbMol-v2) plus a model of solvation (25 atoms): 501 s on 32 vCPUs (AMD EPYC).", "convergence of saddles, with the descents to their ends, by B3LYP-D4 in C-PCM water, in PySCF, 9 runs (25 atoms): 559 to 1,460 s each on 16 vCPUs (AMD EPYC, Intel Xeon).", "relaxation of the lowest candidates by B3LYP-D4 in C-PCM water, in PySCF, 5 runs (25 atoms): 457 to 575 s each on 16 vCPUs (AMD EPYC, Intel Xeon).", "vibrations by B3LYP-D4 in C-PCM water, in PySCF, 8 runs (25 atoms): 639 to 1,325 s each on 32 vCPUs (AMD EPYC, Intel Xeon).", "search by a learned potential (OrbMol-v2) plus a model of solvation, 2 runs (11 to 14 atoms): 119 to 124 s each on 16 vCPUs (AMD EPYC).", "relaxation of the lowest candidates by B3LYP-D4 in C-PCM water, in PySCF (14 atoms): 239 s on 8 vCPUs (AMD EPYC).", "vibrations by B3LYP-D4 in C-PCM water, in PySCF (14 atoms): 208 s on 16 vCPUs (AMD EPYC).", "relaxation of the lowest candidates by B3LYP-D4 in C-PCM water, in PySCF, 4 runs (2 to 11 atoms): 16 to 324 s each on 4 vCPUs (AMD EPYC, Intel Xeon).", "vibrations by B3LYP-D4 in C-PCM water, in PySCF, 4 runs (2 to 11 atoms): 7 to 170 s each on 4 vCPUs (AMD EPYC).", "search by a learned potential (OrbMol-v2) plus a model of solvation, 3 runs (2 to 9 atoms): 9 to 198 s each on 4 vCPUs (AMD EPYC, Intel Xeon).", "def2-TZVPD single points in PySCF, in four functionals in SMD water, and in ωB97M-V also in C-PCM and a vacuum, 8 runs (25 atoms): 583 to 776 s each on 8 vCPUs (AMD EPYC, Intel Xeon).", "def2-TZVPD single points in PySCF, in four functionals in SMD water, and in ωB97M-V also in C-PCM and a vacuum, 5 runs (2 to 14 atoms): 9 to 388 s each on 4 vCPUs (AMD EPYC)."]}